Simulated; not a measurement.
{"formula": "NiSe2O5", "space_group": "C2/c", "property": "altermagnetism and spin splitting", "method": {"name": "r²SCAN+U (U = 2.4 eV on Ni)", "program": "dft", "known_error": "Its classing of a given order agreed with a second analysis for all 137 antiferromagnets in our tests, so it is as sure as the calculated order and structure."}, "notes": ["The remaining notes are on the crystal's structure and ground state.", "In our tests on oxides of divalent Mn or Ni, the gap in r²SCAN with a U was mostly too narrow, by up to 1.8 eV.", "r²SCAN+U can choose the wrong magnetic order, or give one to a crystal that really has none."], "values": {"is_altermagnet": false, "largest_spin_moment_within_a_sphere_μB": 1.72}, "structure": {"cell": {"a": 7.931, "b": 10.503, "c": 5.716, "beta": 118.3}, "sites": [["Ni", "4e", 0, 0.0765, 0.25], ["Se", "8f", 0.1516, 0.3556, 0.123], ["O", "4e", 0, 0.4233, 0.25], ["O", "8f", 0.1465, 0.067, 0.6629], ["O", "8f", 0.1898, 0.2065, 0.2348]], "relaxed_in": "r²SCAN+U (U = 2.4 eV on Ni)", "starting_structure": "a guess, made by putting other elements into another crystal's structure, and relaxing or resizing it with learned potentials"}, "ground_state": {"method": "r²SCAN+U", "program": "dft", "energy_above_hull_meV_per_atom": 0, "magnetic_order": "antiferromagnetic"}, "notes_on_the_results": {"notes": ["In the calculated order, spins are opposed in all of the Ni–Ni pairs at 3.28 Å. The real crystal's pattern can be another.", "It isn't an altermagnet, since a translation takes one spin's atoms to the other's, which makes the two spins' bands the same at every k-point. None of the orders that were searched is one."]}}